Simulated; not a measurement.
{"formula": "LiCu3HfSe4", "space_group": "P-43m", "property": "effective masses", "method": {"name": "r²SCAN without spin–orbit coupling or phonons, as the bare bands' conductivity masses, averaged over each edge's carriers at 300 K", "program": "The DFT code and BoltzTraP2 26.3.1", "known_error": "In our tests against HSE06 with spin–orbit coupling, r²SCAN's mean masses were 8% off for the electrons of 12 semiconductors and 13% off for the holes of nine, which were mostly too light."}, "notes": ["The distance to the next band is the least at one k-point, among the states within 0.1 eV of the edge.", "A density-of-states mass gives the effective density of states at 300 K, and can lie under the conductivity mass where a band isn't parabolic.", "The remaining notes are on the crystal's structure and ground state.", "r²SCAN puts Cu's and Ag's filled d levels too high, so such a compound's gap is typically 0.6 to 1.1 eV too narrow, and can close."], "values": {"electron_mass_mₑ": 0.61, "electron_density_of_states_mass_mₑ": 0.51, "effective_density_of_conduction_states_at_300_K_per_cm3": 9.1e+18, "conduction_bottom_at": "Γ", "distance_to_the_next_conduction_band_eV": 0.3, "hole_mass_mₑ": 1.1, "hole_density_of_states_mass_mₑ": 3.1, "effective_density_of_valence_states_at_300_K_per_cm3": 1.4e+20, "valence_top_at": "R", "distance_to_the_next_valence_band_eV": 0.0}, "structure": {"cell": {"a": 5.796}, "sites": [["Li", "1a", 0, 0, 0], ["Cu", "3c", 0, 0.5, 0.5], ["Hf", "1b", 0.5, 0.5, 0.5], ["Se", "4e", 0.2514, 0.2514, 0.2514]], "relaxed_in": "r²SCAN", "starting_structure": "a calculated one, made by putting other elements into a structure from the Materials Project or the Crystallography Open Database and relaxing it with the learned potential PET-OMat"}, "ground_state": {"method": "r²SCAN", "program": "dft", "energy_above_hull_meV_per_atom": 23, "magnetic_order": "none"}, "notes_on_the_results": {"notes": ["Three bands meet at the valence top, to within 5 meV."]}, "run_times": {"this_property": ["r²SCAN single point with band energies, 3 runs (9 atoms, 54 k-points): from 12 s (bands at 19 k-points) to 16 s (bands at 97 k-points) on 4 vCPUs, summing to 42 s.", "r²SCAN single point with band energies, 3 runs (9 atoms, 54 k-points): from 10 s (bands at 320 k-points) to 23 s (bands at 224 k-points) on 16 vCPUs, summing to 48 s.", "BoltzTraP2, band interpolation and Boltzmann transport (9 atoms, 7 bands, 366 irreducible k-points): 8 s on 4 vCPUs (AMD EPYC).", "Together these used 16 vCPU-minutes."]}}